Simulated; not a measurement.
{"formula": "Pt4Cu4Au5", "space_group": "I4/m", "property": "relaxed structure and formation energy", "method": {"name": "r²SCAN", "program": "dft", "known_error": "On alloys and other crystals with few anions or none in our tests, it missed measured formation enthalpies by 0.05 eV per atom and volumes by 1.5% on average. Its competing phases and elements may have used any of our builds. Put on one zero, their energies agreed within 0.13 meV per atom in nine of ten, but about one magnetic run in fifty ended in another state."}, "notes": ["A learned potential took the relaxation's first steps, and DFT finished it. No distortion of lower symmetry was looked for, except any that an order of spins or orbitals brings, so the crystal may be unstable against one.", "The values with spin–orbit coupling rest on a further run, with no atom moved. All the others leave it out.", "The hull is built from a list of measured and predicted phases of these elements, in the same method. Most of those were relaxed by a learned potential and then loosely by DFT, which in a few left the potential's cell as it was.", "In our tests the cohesive energies of 22 transition metals missed by 0.4 eV per atom on average, and a compound carries its elements' errors in proportion.", "The states at the Fermi level are averaged over about 0.1 eV.", "A label such as Au1 counts that element's sites, in the structure's order.", "The formation energy is relative to fcc Pt, fcc Cu and fcc Au.", "Our list of phases has no other structure of this formula, so none was compared."], "structure": {"cell": {"a": 9.918, "c": 3.976}, "sites": [["Pt", "8h", 0.0806, 0.384, 0], ["Cu", "8h", 0.1524, 0.766, 0], ["Au", "2a", 0, 0, 0], ["Au", "8h", 0.3047, 0.5498, 0]], "relaxed_in": "r²SCAN", "before_relaxation": {"source": "a calculated one from the Alexandria database", "space_group": "I4/m", "cell": {"a": 10.021, "c": 4.03}, "sites": [["Pt", "8h", 0.0797, 0.3841, 0], ["Cu", "8h", 0.153, 0.766, 0], ["Au", "2a", 0, 0, 0], ["Au", "8h", 0.3044, 0.5488, 0]]}}, "values": {"formation_energy_eV_per_atom": -0.056, "energy_above_hull_meV_per_atom": 57, "cohesive_energy_eV_per_atom": 4.32, "band_gap_eV": 0.0, "states_at_fermi_level_per_eV_per_atom": 0.38, "unenhanced_sommerfeld_coefficient_mJ_per_K2_per_mol_of_atoms": 0.89, "density_g_per_cm3": 17.15, "volume_Å3_per_atom": 15.04, "magnetic_order": "none", "formation_energy_with_spin_orbit_eV_per_atom": -0.06, "band_gap_with_spin_orbit_eV": 0.0, "states_at_fermi_level_with_spin_orbit_per_eV_per_atom": 0.39, "dimensions_of_bonding": 3, "is_polar": false, "nearest_neighbours_Å": {"Cu–Au": 2.62, "Pt–Cu": 2.73}, "neighbours": {"Pt": "4 Cu (2 at 2.73 and 2 at 2.75 Å), 3 Au (2 at 2.75 and 1 at 2.77 Å) and 5 Pt (1 at 2.80 and 4 at 2.81 Å) [cuboctahedron]", "Cu": "6 Au at 2.62 to 2.85 Å, 4 Pt (2 at 2.73 and 2 at 2.75 Å) and 2 Cu at 2.79 Å [cuboctahedron]", "Au1": "4 Cu at 2.77 Å and 8 Au at 2.82 Å [cuboctahedron]", "Au2": "5 Cu (1 at 2.62, 2 at 2.73 and 2 at 2.85 Å), 3 Pt (2 at 2.75 and 1 at 2.77 Å) and 4 Au (2 at 2.82 and 2 at 2.83 Å) [cuboctahedron]"}, "lowest_mixture_of_other_formulas": [{"formula": "PtCu", "space_group": "R-3m", "share_of_atoms": 0.615, "formation_energy_eV_per_atom": -0.184, "structure_is_from": "the Materials Project"}, {"formula": "Au", "share_of_atoms": 0.385}], "energy_above_that_mixture_meV_per_atom": 57}, "notes_on_the_results": {"notes": ["No lower state came from starting with parallel or opposed spins."]}, "run_times": {"relaxation_and_ground_state": ["The learned potential PET-MAD, first guess at the structure, which DFT may not use (13 atoms): 15 s on 4 vCPUs (AMD EPYC).", "r²SCAN single point, 6 runs (13 atoms): from 18 s (160 k-points, light settings) to 36 s (160 k-points, spin-polarised, light settings) on 4 vCPUs (Intel Xeon), summing to 2.4 min.", "r²SCAN single point, 6 runs: from 8 s (13 atoms, 160 k-points, spin-polarised, light settings) to 51 s (26 atoms, 96 k-points, spin-polarised, light settings) on 16 vCPUs, summing to 2.4 min.", "r²SCAN relaxation, 2 runs (13 atoms): 8 s (192 k-points, 6 steps) and 14 s (648 k-points, 5 steps) on 16 vCPUs (AMD EPYC).", "r²SCAN single point with band energies (13 atoms, 320 k-points, bands at 166 k-points): 32 s on 16 vCPUs (Intel Xeon).", "r²SCAN single point with density of states (13 atoms, 162 k-points, 1,296-point k-mesh for the density of states): 21 s on 16 vCPUs (Intel Xeon).", "r²SCAN+SOC single point with density of states (13 atoms, 162 k-points, 1,296-point k-mesh for the density of states): 41 s on 16 vCPUs (AMD EPYC).", "Together these used 80 vCPU-minutes."]}}